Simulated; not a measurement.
{"property": "formation energy and charge levels of a defect in a 2D semiconductor or insulator", "host": "monolayer PtSe₂ (1T)", "formula": "PtSe2", "defect": "an adatom of Hf", "symbol": "Hf_ad", "series": ["Adatoms on monolayer PtSe₂, with what is put in changing", "Monolayers with Hf as an adatom, with the host changing"], "method": "Plane-wave PAW DFT in our DFT code, on a free-standing monolayer that repeats only in its plane, with no symmetry and no vibrations. r²SCAN+rVV10 made 105 rough relaxations in a cell of 36 sites at one k-point, from different sites, remade bonds, random moves and net spins, and from the lowest neutral shapes among 120 relaxations in the learned potential PET-MAD and in another. r²SCAN+rVV10 relaxed the lowest few at each charge in the main cell of 75 sites at Γ, and HSE06, which has no dispersion here, relaxed the lowest few of those, and each charge's shape at the next. r²SCAN+rVV10 also tried HSE06's lowest. rev-vdW-DF2 relaxed only r²SCAN+rVV10's lowest, or failing that HSE06's. Each of these three functionals has its own lattice, which is held. Forces were brought under 0.025 eV/Å. The charges from −2 to +2 were tried. The screened hybrid is a single point on HSE06's structure. It is r²SCAN with a share of exact exchange that follows the sheet's calculated screening, from 6% at short range to 100% at long range. Spin–orbit coupling is only in the values that name it, which are single points with any moment along the normal. Each listed charge's lowest state in the main cell was tested by our DFT code's search for lower electronic states. A charged cell is corrected to a lone defect by our own form of the dielectric-slab correction (after Komsa and others, Phys. Rev. X 4, 031044), with r²SCAN+rVV10's static polarisabilities and the far atoms' potentials.", "lab_check_and_known_error": "This kind missed its lab check for levels, sites and ionisation energies, and passed it for the type of doping. The levels were measured by tunnelling in Mo and W dichalcogenides on substrates, while these sheets are free, and are themselves uncertain by 0.1 to 0.35 eV. With spin–orbit shifts added, HSE06's one-electron levels missed 21 measured depths by 0.30 eV on average (14% of the gap, against a mark of 10%), mostly by being shallower, and ordered 87% of clearly different pairs rightly. Its charge transition levels missed 12 by 0.29 eV (15%), the screened hybrid's by 0.27 (14%), and both ordered only 55% rightly. HSE06 had the measured type of doping in 24 of 26 cases, and the site, shape or spin in 10 of 14, some of them measured on thicker crystals, and two hosts' ionisation energies missed by 3% on average. Before doubtful measurements were set aside those were 25 of 29, 10 of 15 and, for three hosts, 6%. No formation energy was checked against a measurement. In r²SCAN+rVV10, and mostly in Mo and W dichalcogenides, a cell about twice as large moved formation energies and levels by 0.02 eV on average (under 1% of the mean energy or gap), though a shallow carrier's can move by 0.2. In that functional VASP repeated 49 formation energies to 0.02 eV on average (0.7% of their mean size), and 99 levels to under 0.01 eV (0.3% of the gap). In 59 cases from across this kind, a search with three times the starts found an HSE06 state that was over 0.1 eV lower (4% of a typical gap) at 10 of 195 charges, by up to 0.85 eV, though at none in a Mo or W dichalcogenide.", "definitions": "A defect counts as named while its guests stay near their sites and no other atom leaves its own by most of a bond. Other defects of the same atoms, such as swaps, weren't searched in full. Charge transition levels are thermodynamic, between the lowest shapes and spins found at each charge, and include the weakly screened energy of charging a sheet in vacuum. Of the band gaps, only the screened hybrid's and G₀W₀'s have that energy too, so a level just beyond another method's edge (a negative depth) can be inside a free sheet's gap. The screened hybrid's depths can be a few tenths of an eV too large, as its gap is mostly wider than G₀W₀'s and lacks spin–orbit coupling. A substrate or a dielectric would narrow the gap, and make donors and acceptors shallower. A carrier spreads over the cell if its mean weight on the outer half of the atoms is over 60% of that on all. A charge that is only such a carrier isn't counted, and a method that doesn't hold a charge has no value for its levels. A defect that is positive at mid-gap acts as a donor, and one that is negative as an acceptor, while a neutral one may still be a deep trap. There two charges are given where a level lies within 0.1 eV, and a neutral defect's spread carrier counts as given up. The screening length is 2π times the in-plane polarisability. One-electron levels are Kohn–Sham eigenvalues above that method's valence band, aligned by the far atoms with no charge correction. They're among the ten bands on either side of the last filled one, less those that spread over the cell. Without spin or spin–orbit coupling each holds two electrons. HSE06's solid reservoirs have r²SCAN+rVV10's cells, which are scaled to its own minimum unless they hold layers, chains or molecules. In a limit that is rich in one of the host's elements, the monolayer sets the other's, and no further compound is considered. A method in which the monolayer is unstable against its elements has no such limits. Heights count from the bent sheet, and nearest atoms are in Å from the defect's middle, with z along the normal. Moments are Hirshfeld's. A small v is a vacancy.", "notes": ["HSE06 suits metals poorly, so its formation energies that rest on metallic Pt are less sure, though the levels don't rest on that. In HSE06, r²SCAN+rVV10 and rev-vdW-DF2 that metal has a cohesion of about 4.9, 6.1 and 5.9 eV an atom.", "In HSE06 and r²SCAN+rVV10 neutral Hf_ad is metastable, since the same atoms are lower as another defect, which is described at the end. No barrier between them was calculated, and no other neutral value is of that form.", "Hf_ad(+2) has another spin within 0.05 eV in HSE06, so its spin is undecided.", "Hf_ad(+2) fits the model of its charge poorly, so its correction is less sure.", "At the charge -1, r²SCAN+rVV10's lowest state has its carrier too far from the defect to count, and the one that would count has another shape than HSE06's, so that method's values and those of the runs that start from it are left out.", "At the charge -2, HSE06 didn't hold a further electron at the defect."], "host_values": {"lattice_constants_Å": {"HSE06": [3.692], "r²SCAN+rVV10": [3.684], "rev-vdW-DF2": [3.719]}, "bonds_in_HSE06_Å": {"Pt–Se": [2.5]}, "band_gap_eV": {"HSE06": 1.98, "screened hybrid": 2.47, "r²SCAN+rVV10": 1.57, "rev-vdW-DF2": 1.3, "r²SCAN+rVV10 with spin–orbit coupling": 1.4, "G₀W₀ from r²SCAN, on HSE06's structure": 2.35}, "valence_band_from_the_vacuum_eV": {"HSE06": -6.13, "screened hybrid": -6.44, "r²SCAN+rVV10": -5.95, "rev-vdW-DF2": -5.86, "r²SCAN+rVV10 with spin–orbit coupling": -5.75}, "static_screening_length_in_r²SCAN+rVV10_Å": 45.9, "formation_energy_eV_per_formula_unit": {"HSE06": -1.55, "r²SCAN+rVV10": -1.06, "rev-vdW-DF2": -0.88}}, "formation_energy_when_neutral_eV": {"caution": "Some of these results are doubtful; see the notes after them.", "from hcp Hf": {"HSE06": -0.18, "r²SCAN+rVV10": -0.13, "rev-vdW-DF2": -0.05}, "notes_on_the_results": {"caution": ["In HSE06 the neutral adatom has moved one of the sheet's atoms 1.6 Å off its site, so this isn't a plain adatom's value. At the charge 0 the same atoms were 1.2 eV lower as another defect, in HSE06, which isn't counted."]}}, "energy_released_as_the_free_neutral_atom_joins_the_sheet_eV": {"HSE06": 6.29, "r²SCAN+rVV10": 6.81, "rev-vdW-DF2": 6.53}, "charge_with_the_Fermi_level_at_mid_gap": {"HSE06": "0", "screened hybrid": "0"}, "charges_stable_within_the_gap": {"HSE06": [1, 0, -1], "screened hybrid": [1, 0, -1]}, "charge_transition_levels": [{"transition": "(+2/+1)", "from_the_vacuum_eV": {"HSE06": -6.55, "screened hybrid": -6.53, "r²SCAN+rVV10": -6.51, "rev-vdW-DF2": -6.52, "r²SCAN+rVV10 with spin–orbit coupling": -6.53}, "above_the_valence_band_eV": {"HSE06": -0.41, "screened hybrid": -0.08, "r²SCAN+rVV10": -0.56, "rev-vdW-DF2": -0.66, "r²SCAN+rVV10 with spin–orbit coupling": -0.77}, "below_the_conduction_band_eV": {"HSE06": 2.39, "screened hybrid": 2.56, "r²SCAN+rVV10": 2.14, "rev-vdW-DF2": 1.97, "r²SCAN+rVV10 with spin–orbit coupling": 2.17}}, {"transition": "(+1/0)", "caution": "Some of these results are doubtful; see the notes after them.", "from_the_vacuum_eV": {"HSE06": -5.93, "screened hybrid": -5.91, "r²SCAN+rVV10": -5.84, "rev-vdW-DF2": -5.8, "r²SCAN+rVV10 with spin–orbit coupling": -5.8}, "above_the_valence_band_eV": {"HSE06": 0.2, "screened hybrid": 0.53, "r²SCAN+rVV10": 0.11, "rev-vdW-DF2": 0.06, "r²SCAN+rVV10 with spin–orbit coupling": -0.05}, "below_the_conduction_band_eV": {"HSE06": 1.78, "screened hybrid": 1.94, "r²SCAN+rVV10": 1.46, "rev-vdW-DF2": 1.24, "r²SCAN+rVV10 with spin–orbit coupling": 1.45}, "notes_on_the_results": {"caution": ["In HSE06 the neutral adatom has moved one of the sheet's atoms 1.6 Å off its site, so this isn't a plain adatom's value. At the charge 0 the same atoms were 1.2 eV lower as another defect, in HSE06, which isn't counted."]}}, {"transition": "(0/-1)", "caution": "Some of these results are doubtful; see the notes after them.", "from_the_vacuum_eV": {"HSE06": -4.35, "screened hybrid": -4.38}, "above_the_valence_band_eV": {"HSE06": 1.78, "screened hybrid": 2.07}, "below_the_conduction_band_eV": {"HSE06": 0.2, "screened hybrid": 0.41}, "notes_on_the_results": {"caution": ["In HSE06 the neutral adatom has moved one of the sheet's atoms 1.6 Å off its site, so this isn't a plain adatom's value. At the charge 0 the same atoms were 1.2 eV lower as another defect, in HSE06, which isn't counted. At the charge -1 the same atoms were 1.8 eV lower as another defect, in r²SCAN+rVV10's rough search, which isn't counted."]}}], "agreement_of_the_methods": "HSE06, r²SCAN+rVV10 and rev-vdW-DF2 agree on the sign of the formation energy from the elements, and span 0.13 eV, or 72% of the largest. HSE06 and screened hybrid agree on its charge at mid-gap. From the vacuum, the 4 functionals' (+2/+1) levels span 0.04 eV, or 2% of HSE06's gap. From the vacuum, the 4 functionals' (+1/0) levels span 0.13 eV, or 7% of HSE06's gap. From the vacuum, the 2 functionals' (0/-1) levels span 0.03 eV, or 2% of HSE06's gap.", "states": [{"charge": 2, "method": "HSE06", "net_spin_μB": 2, "structure": "One Se lies 1.25 Å outwards and 0.84 Å sideways from a site of Se, with 1 Hf at 2.45 Å and 1 Pt at 2.63 Å. From it, that site's other neighbours are 2 Pt at 3.87 Å. One Hf lies 0.17 Å outwards and 1.34 Å sideways from a site of Se, with 4 Se at 2.45, 2.68 (×2) and 2.85 Å and 4 Pt at 2.58 (×2), 3.23 and 3.67 Å. The sheet bends by 0.2 Å across the cell.", "largest_moments_μB": ["Se 0.41", "Se 0.41", "Pt 0.18", "Pt 0.18", "Hf 0.14", "Se 0.06", "Se 0.06"], "Bader_charges_e": ["Se -0.65", "Hf +2.00"], "one_electron_levels_in_the_gap_eV": {"HSE06": ["1.63: up, empty, 56% on Se, 35% on Pt, 9% on Hf", "1.92: up, empty, 58% on Se, 38% on Pt", "0.78: down, empty, 63% on Se, 28% on Pt, 9% on Hf", "0.85: down, empty, 67% on Se, 27% on Pt, 5% on Hf", "1.66: down, empty, 56% on Se, 35% on Pt, 9% on Hf"], "r²SCAN+rVV10 with spin–orbit coupling": ["0.24: empty", "0.34: empty", "1.04 (×2): empty", "1.32 (×2): empty", "1.36 (×2): empty"]}, "charge_correction_eV": 2.92, "nearest_atoms": ["Se 0.00 -1.00 2.68", "Hf 0.00 1.17 1.57", "Pt 0.00 -2.30 0.40", "Pt 2.03 0.90 0.00", "Pt -2.03 0.89 0.00", "Se -1.91 3.05 1.50", "Se 1.91 3.05 1.50", "Se 0.00 1.90 -1.19", "Se 1.79 -1.26 -1.05", "Se -1.79 -1.26 -1.05", "Pt 0.00 4.07 0.13", "Se -1.93 -3.44 1.49", "Se 1.93 -3.44 1.49", "Se -3.77 -0.14 1.34", "Se 3.77 -0.14 1.34"], "next_states_found": [{"higher_by_eV": {"HSE06": 0.0}, "net_spin_μB": 0, "structure": "One Se lies 1.25 Å outwards and 0.84 Å sideways from a site of Se, with 1 Hf at 2.45 Å and 1 Pt at 2.62 Å. From it, that site's other neighbours are 2 Pt at 3.86 Å. One Hf lies 0.18 Å outwards and 1.35 Å sideways from a site of Se, with 4 Se at 2.45, 2.68 (×2) and 2.86 Å and 4 Pt at 2.58 (×2), 3.23 and 3.68 Å. The sheet bends by 0.2 Å across the cell. Its moments are opposed (a broken-symmetry state), so this isn't a true gap between multiplets."}, {"higher_by_eV": {"HSE06": 0.03}, "net_spin_μB": 0, "structure": "One Se lies 0.65 Å outwards and 0.92 Å sideways from a site of Se, with 1 Hf at 2.52 Å and 2 Pt at 2.56 and 2.61 Å. From it, that site's other neighbours are 1 Pt at 3.88 Å. One Hf lies 0.26 Å beyond the sheet's outer plane of atoms, in a hollow, with 4 Se at 2.52, 2.54, 2.62 and 2.67 Å and 3 Pt at 2.55, 2.74 and 2.94 Å. The sheet bends by 0.3 Å across the cell."}]}, {"charge": 1, "method": "HSE06", "net_spin_μB": 1, "structure": "One Se lies 1.29 Å outwards and 0.90 Å sideways from a site of Se, with 1 Hf at 2.44 Å and 1 Pt at 2.63 Å. From it, that site's other neighbours are 2 Pt at 3.94 and 3.96 Å. One Hf lies 0.16 Å outwards and 1.24 Å sideways from a site of Se, with 4 Se at 2.44, 2.70, 2.77 and 2.92 Å and 4 Pt at 2.52, 2.59, 3.35 and 3.57 Å. The sheet bends by 0.2 Å across the cell.", "largest_moments_μB": ["Se 0.41", "Pt 0.16", "Hf 0.07", "Se 0.06", "Se 0.05"], "Bader_charges_e": ["Se -0.69", "Hf +1.99"], "one_electron_levels_in_the_gap_eV": {"HSE06": ["0.36: up, filled, 72% on Se, 22% on Pt, 6% on Hf", "0.36: down, filled, 73% on Se, 22% on Pt, 6% on Hf", "0.79: down, empty, 66% on Se, 27% on Pt, 7% on Hf"], "r²SCAN+rVV10 with spin–orbit coupling": ["0.01: filled", "0.11: filled", "0.20: filled", "0.29: empty"]}, "charge_correction_eV": 0.75, "nearest_atoms": ["Se 0.00 -1.01 2.71", "Hf 0.02 1.12 1.53", "Pt -0.03 -2.27 0.41", "Pt 1.96 1.01 -0.07", "Pt -2.04 0.95 -0.02", "Se 1.82 3.14 1.45", "Se -1.92 3.09 1.44", "Se -0.07 1.98 -1.26", "Se 1.72 -1.19 -1.03", "Se -1.82 -1.22 -1.05", "Se 1.90 -3.39 1.48", "Se -1.97 -3.41 1.50", "Pt -0.05 4.14 0.07", "Se -3.77 -0.09 1.35", "Se 3.72 -0.03 1.29"], "next_states_found": [{"higher_by_eV": {"HSE06": 0.33}, "net_spin_μB": 1, "structure": "One Se lies 0.58 Å outwards and 0.94 Å sideways from a site of Se, with 1 Hf at 2.53 Å and 2 Pt at 2.54 and 2.56 Å. From it, that site's other neighbours are 1 Pt at 3.73 Å. One Hf lies 0.23 Å beyond the sheet's outer plane of atoms, in line with a site of Se on the sheet's far side along the normal, with 4 Se at 2.53, 2.58 and 2.62 (×2) Å and 3 Pt at 2.61, 2.68 and 2.92 Å. Of the host's atoms, these have drawn apart: Pt–Se from 2.50 to 3.33 Å. The sheet bends by 0.3 Å across the cell."}]}, {"charge": 0, "method": "HSE06", "net_spin_μB": 0, "structure": "One Se lies 1.33 Å outwards and 0.97 Å sideways from a site of Se, with 1 Hf at 2.44 Å and 1 Pt at 2.64 Å. From it, that site's other neighbours are 2 Pt at 4.01 Å. One Hf lies 0.17 Å outwards and 1.15 Å sideways from a site of Se, with 4 Se at 2.44, 2.79 (×2) and 2.98 Å and 4 Pt at 2.53 (×2), 3.47 and 3.51 Å. The sheet bends by 0.1 Å across the cell.", "Bader_charges_e": ["Se -0.73", "Hf +1.98"], "one_electron_levels_in_the_gap_eV": {"HSE06": ["0.34: filled, 73% on Se, 21% on Pt, 5% on Hf", "0.39: filled, 73% on Se, 21% on Pt, 6% on Hf"], "r²SCAN+rVV10 with spin–orbit coupling": ["0.21 (×2): filled", "0.32 (×2): filled"]}, "nearest_atoms": ["Se 0.00 -1.03 2.75", "Hf 0.00 1.09 1.53", "Pt 0.00 -2.24 0.40", "Pt 1.97 1.05 -0.06", "Pt -1.97 1.05 -0.06", "Se 1.84 3.17 1.39", "Se -1.84 3.17 1.39", "Se 0.00 2.05 -1.30", "Se -1.75 -1.16 -1.03", "Se 1.75 -1.16 -1.03", "Se 1.94 -3.36 1.49", "Se -1.94 -3.36 1.49", "Pt 0.00 4.21 0.02", "Se -3.73 0.01 1.31", "Se 3.73 0.01 1.31"]}, {"charge": -1, "method": "HSE06", "net_spin_μB": 1, "structure": "One Se lies 1.39 Å outwards and 1.02 Å sideways from a site of Se, with 1 Hf at 2.45 Å and 1 Pt at 2.65 Å. From it, that site's other neighbours are 2 Pt at 4.03 and 4.09 Å. One Hf lies 0.20 Å outwards and 1.09 Å sideways from a site of Se, with 4 Se at 2.45, 2.65, 2.83 and 2.98 Å and 4 Pt at 2.54 (×2), 3.47 and 3.49 Å. Of the host's atoms, these have drawn apart: Pt–Se from 2.50 to 3.01 Å. The sheet bends by 0.2 Å across the cell.", "largest_moments_μB": ["Pt 0.38", "Se 0.31"], "Bader_charges_e": ["Se -0.77", "Hf +1.98"], "one_electron_levels_in_the_gap_eV": {"HSE06": ["0.35: up, filled, 73% on Se, 22% on Pt, 5% on Hf", "0.43: up, filled, 68% on Se, 25% on Pt, 7% on Hf", "0.36: down, filled, 73% on Se, 22% on Pt, 5% on Hf", "0.48: down, filled, 68% on Se, 24% on Pt, 7% on Hf"]}, "charge_correction_eV": 0.74, "nearest_atoms": ["Se -0.03 -1.06 2.87", "Hf 0.03 1.06 1.62", "Pt -0.02 -2.22 0.49", "Pt 1.97 1.06 -0.01", "Pt -1.97 1.09 0.06", "Se -1.66 3.10 1.66", "Se 1.90 3.18 1.44", "Se -0.02 2.06 -1.19", "Se -1.77 -1.12 -0.93", "Se 1.72 -1.15 -0.97", "Se -1.97 -3.34 1.56", "Se 1.95 -3.34 1.54", "Pt 0.01 4.21 0.12", "Se -3.78 0.05 1.37", "Se 3.75 0.02 1.34"], "next_states_found": [{"higher_by_eV": {"HSE06": 0.57}, "net_spin_μB": 1, "structure": "One Hf lies 0.19 Å beyond the sheet's outer plane of atoms, in line with a site of Se on the sheet's far side along the normal, with 4 Se at 2.58 (×2), 2.61 and 2.63 Å and 3 Pt at 2.62, 2.68 and 2.82 Å. Of the host's atoms, these have drawn apart: Pt–Se from 2.50 to 3.10 Å, Pt–Se from 2.50 to 3.52 Å and Pt–Se from 2.50 to 3.53 Å. The sheet bends by 0.2 Å across the cell."}]}], "lowest_neutral_shapes_of_the_search": [{"method": "r²SCAN+rVV10, roughly, in the small cell", "above_the_lowest_eV": 0.0, "net_spin_μB": 0, "structure": "One Se lies 1.32 Å outwards and 0.96 Å sideways from a site of Se, with 1 Hf at 2.43 Å and 1 Pt at 2.66 Å. From it, that site's other neighbours are 2 Pt at 4.00 Å. One Hf lies 0.15 Å outwards and 1.15 Å sideways from a site of Se, with 4 Se at 2.43, 2.77 (×2) and 3.02 Å and 4 Pt at 2.51 (×2), 3.45 and 3.52 Å."}, {"method": "r²SCAN+rVV10, roughly, in the small cell", "above_the_lowest_eV": 0.91, "net_spin_μB": 0, "structure": "One Se lies 0.58 Å outwards and 0.92 Å sideways from a site of Se, with 1 Hf at 2.53 Å and 2 Pt at 2.53 and 2.62 Å. From it, that site's other neighbours are 1 Pt at 3.67 Å. One Hf lies 0.13 Å beyond the sheet's outer plane of atoms, in a hollow, with 4 Se at 2.53, 2.60 (×2) and 2.62 Å and 3 Pt at 2.55, 2.63 and 2.88 Å. Of the host's atoms, these have drawn apart: Pt–Se from 2.51 to 3.53 Å."}, {"method": "r²SCAN+rVV10, roughly, in the small cell", "above_the_lowest_eV": 2.15, "net_spin_μB": 0, "structure": "One Se lies 0.60 Å outwards and 0.80 Å sideways from a site of Se, with 1 Hf at 2.48 Å and 2 Pt at 2.60 Å. From it, that site's other neighbours are 1 Pt at 3.76 Å. One Hf lies 0.88 Å beyond the sheet's outer plane of atoms, in a hollow, with 1 Pt at 2.44 Å and 3 Se at 2.48 and 2.58 (×2) Å."}], "the_same_neutral_atoms_as_another_defect": {"lower_by_eV": {"HSE06": 1.2, "r²SCAN+rVV10": 1.15}, "method": "HSE06", "net_spin_μB": 0, "structure": "One Pt lies 1.97 Å along the normal and 0.84 Å sideways from a site of Pt, with 2 Se at 2.37 Å and 1 Hf at 2.50 Å. From it, that site's other neighbours are 4 Se at 3.27, 3.55 and 4.53 (×2) Å. One Hf lies 0.22 Å along the normal and 0.32 Å sideways from a site of Pt, with 3 Pt at 2.50 and 3.44 (×2) Å and 6 Se at 2.58 (×2), 2.63, 2.72 and 3.38 (×2) Å."}, "run_times": ["r²SCAN+rVV10 single point in our DFT code (36 atoms): 16 s on 4 vCPUs (AMD EPYC).", "r²SCAN+rVV10 rough relaxations of the search, up to eight in turn, in our DFT code, 21 runs (37 atoms): 68 to 4,949 s each on 4 vCPUs (AMD EPYC, Intel Xeon).", "relaxations with a learned potential, and not DFT (37 atoms): 23 s on one shared H100.", "relaxations with the learned potential PET-MAD, and not DFT (37 atoms): 88 s on 16 vCPUs (Intel Xeon).", "r²SCAN+rVV10 single point in our DFT code, 6 runs (75 to 76 atoms): 33 to 145 s each on 16 vCPUs (AMD EPYC, Intel Xeon).", "r²SCAN+rVV10 relaxation in our DFT code, 20 runs (76 atoms): 59 to 603 s each on 16 vCPUs (AMD EPYC, AMD EPYC 9755, Intel Xeon).", "HSE06 single point in our DFT code (75 atoms): 15 s on one H200.", "HSE06 relaxation in our DFT code, 14 runs (76 atoms): 140 to 1,247 s each on 16 vCPUs (AMD EPYC, AMD EPYC 9755, Intel Xeon).", "r²SCAN+rVV10 search for a lower electronic state in our DFT code, 6 runs (76 atoms): 224 to 524 s each on 16 vCPUs (AMD EPYC, Intel Xeon, Intel Xeon 6975P-C).", "HSE06 search for a lower electronic state in our DFT code (76 atoms): 2,427 s on 16 vCPUs (AMD EPYC 9755).", "HSE06 search for a lower electronic state in our DFT code, 5 runs (76 atoms): 454 to 1,265 s each on 32 vCPUs (AMD EPYC 9755, Intel Xeon).", "screened hybrid single point in our DFT code (75 atoms): 23 s on one H200.", "screened hybrid single point with a search for a lower electronic state in our DFT code, 4 runs (76 atoms): 49 to 94 s each on one H100.", "rev-vdW-DF2 single point in our DFT code (75 atoms): 21 s on 16 vCPUs (AMD EPYC).", "rev-vdW-DF2 relaxation with a search for a lower electronic state in our DFT code, 4 runs (76 atoms): 76 to 259 s each on 16 vCPUs (AMD EPYC, Intel Xeon).", "r²SCAN+rVV10 spin–orbit single point in our DFT code (75 atoms): 12 s on one H100.", "r²SCAN+rVV10 spin–orbit single point with a search for a lower electronic state in our DFT code, 4 runs (76 atoms): 22 to 50 s each on one H100."]}